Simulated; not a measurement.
{"material": "NbAu2", "structure_type": "space group P6/mmm", "space_group": "P6/mmm (191)", "method": "Plane-wave PAW DFT, on a perfect, fully ordered crystal. r²SCAN, PBEsol and RPBE each relaxed it at 0 K within its space group, and searched its primitive cell for a lower electronic or magnetic state. Each keeps its own lattice. The main method is r²SCAN, whose lattice and moments any further method takes, with no such search. Spin–orbit coupling is left out unless it's named. The linearised Boltzmann equation was solved with harmonic phonons and their couplings from density-functional perturbation theory. It leaves out thermal expansion, anharmonicity, defects, and scattering by other electrons or by spins. A mean resistivity is that of the mean conductivity. A mean free path is the Fermi surface's ρλ over the resistivity, unless it's weighted by the current.", "lab_check": "This method missed its lab check. At room temperature the main method differed from the measured phonon-limited resistivities of 10 compounds by a factor of 1.6 on average (7 too low). Studies of one compound can differ by 70%. It differed from 16 less certain values, most of which include defects' resistance, by a factor of 1.9 on average (15 too low).", "conventional_cell_by_method": {"r²SCAN": {"a_A": 4.6617, "c_A": 2.7433}, "PBEsol": {"a_A": 4.6213, "c_A": 2.7289}, "RPBE": {"a_A": 4.7214, "c_A": 2.7819}}, "primitive_cell_in_r²SCAN": {"vectors_A": [[4.6617, 0.0, 0.0], [-2.3309, 4.0372, 0.0], [0.0, 0.0, 2.7433]], "fractional_sites": [["Nb", 0.0, 0.0, 0.0], ["Au", 0.3333, 0.6667, 0.5], ["Au", 0.6667, 0.3333, 0.5]]}, "doubts": ["Some of these results are doubtful; see the notes after them."], "by_method": {"PBEsol": {"resistivity_uohm_cm": {"295 K": {"along a": 24.4, "along c": 9.41, "mean": 15.9}, "373 K": {"along a": 31.3, "along c": 11.9, "mean": 20.3}, "673 K": {"along a": 57.0, "along c": 20.6, "mean": 35.8}}, "at_295_K": {"mean_free_path_nm": {"along a": 11.7, "along c": 9.51}, "current_weighted_mean_free_path_nm": {"along a": 12.4, "along c": 10.4}}, "on_the_0_K_Fermi_surface": {"electron_phonon_coupling": 0.242, "transport_coupling": {"along a": 0.209, "along c": 0.481}, "log_mean_phonon_meV": 15.6, "squared_plasma_energy_eV2": {"along a": 9.54, "along c": 47.4}}}, "RPBE": {"resistivity_uohm_cm": {"295 K": {"along a": 31.9, "along c": 16.1, "mean": 24.0}, "373 K": {"along a": 40.7, "along c": 20.6, "mean": 30.7}, "673 K": {"along a": 73.3, "along c": 37.7, "mean": 55.8}}, "at_295_K": {"mean_free_path_nm": {"along a": 9.77, "along c": 6.02}, "current_weighted_mean_free_path_nm": {"along a": 10.4, "along c": 7.4}}, "on_the_0_K_Fermi_surface": {"electron_phonon_coupling": 0.312, "transport_coupling": {"along a": 0.23, "along c": 0.793}, "log_mean_phonon_meV": 13.0, "squared_plasma_energy_eV2": {"along a": 7.92, "along c": 41.2}}}, "r²SCAN with spin–orbit coupling": {"resistivity_uohm_cm": {"295 K": {"along a": 28.1, "along c": 20.0, "mean": 24.8}, "373 K": {"along a": 36.0, "along c": 22.9, "mean": 30.2}, "673 K": {"along a": 65.3, "along c": 35.4, "mean": 50.9}}, "at_295_K": {"mean_free_path_nm": {"along a": 11.5, "along c": 4.63}, "current_weighted_mean_free_path_nm": {"along a": 11.8, "along c": 8.5}}, "on_the_0_K_Fermi_surface": {"electron_phonon_coupling": 0.488, "transport_coupling": {"along a": 0.237, "along c": 1.73}, "log_mean_phonon_meV": 8.74, "squared_plasma_energy_eV2": {"along a": 8.79, "along c": 47.2}}}, "r²SCAN": {"resistivity_uohm_cm": {"673 K": {"along a": 63.7, "along c": 39.1, "mean": 52.7}}}}, "no_result_at_295_K": {"r²SCAN": "Its harmonic phonons have imaginary modes, of up to 3.9i meV, beside which the resistivity has no converged value. With any such modes left out, the bulk's mean came to 25.5 µΩ cm at 295 K, which may be far off."}, "no_result_at_373_K": {"r²SCAN": "Its harmonic phonons have imaginary modes, of up to 1.1i meV, beside which the resistivity has no converged value. With any such modes left out, the bulk's mean came to 32.8 µΩ cm at 373 K, which may be far off."}, "mean_resistivity_at_295_K": {"range_across_methods_as_percent_of_their_mean": 41.0, "over_copper's_in_the_same_functional": {"PBEsol": 9.82, "RPBE": 12.9, "r²SCAN with spin–orbit coupling": 14.9}}, "notes_on_the_results": {"doubts": ["In r²SCAN, PBEsol and r²SCAN with spin–orbit coupling the program warned that its phonons hadn't converged with their meshes.", "Its lattice has imaginary harmonic phonons at 295 K in r²SCAN, of up to 3.9i meV. Whether the real crystal keeps this structure wasn't calculated."]}, "run_times": ["r²SCAN relaxation of the crystal, with a search for lower electronic states, in the DFT code (3 atoms): 43 s on 32 vCPUs (AMD EPYC).", "PBEsol relaxation of the crystal, with a search for lower electronic states, in the DFT code (3 atoms): 76 s on 32 vCPUs (AMD EPYC).", "RPBE relaxation of the crystal, with a search for lower electronic states, in the DFT code (3 atoms): 71 s on 32 vCPUs (Intel Xeon).", "r²SCAN phonons and phonon-limited resistivity, in the DFT code, 2 runs (3 atoms): 60 to 81 s each on one H100.", "PBEsol phonons and phonon-limited resistivity, in the DFT code, 2 runs (3 atoms): 59 to 66 s each on one H100.", "RPBE phonons and phonon-limited resistivity, in the DFT code, 2 runs (3 atoms): 59 to 63 s each on one H100.", "r²SCAN with spin–orbit coupling phonons and phonon-limited resistivity, in the DFT code, 2 runs (3 atoms): 135 to 136 s each on one H100.", "r²SCAN phonons and phonon-limited resistivity, in the DFT code (3 atoms): 5,541 s on 32 vCPUs (Intel Xeon)."]}